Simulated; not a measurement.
{"formula": "Zr2ON2", "space_group": "P1", "property": "doping limits", "method": {"name": "r²SCAN supercells of the charged native defects, at one k-point, corrected for their size, and set against HSE06's band edges", "program": "VASP 6.6.1, with our DFT code for the band edges and the permittivity, and pydefect 0.10.1 for the correction", "known_error": "Where two crystals' limits differed by 0.75 eV or more, the one with the lower value had reached the higher measured carrier density in 26 of 26 p-type pairs, mostly against three oxides, and 36 of 47 n-type ones, and in wide gaps the limits can be too hopeful by 0.7 eV or more."}, "notes": ["A limit is the Fermi level at which the first of these native defects costs nothing, and says nothing of whether a dopant dissolves or is shallow.", "The remaining notes are on the crystal's structure and ground state.", "The gap in r²SCAN is typically 20 to 30% too narrow, by our tests."], "caution": "Some of these results are doubtful; see the notes after them.", "values": {"host_band_gap_eV": 2.65, "p_type_limit_above_valence_band_eV": 2.21, "n_type_limit_below_conduction_band_eV": 0.38, "growth_for_these_limits": "the best for each doping"}, "structure": {"cell": {"a": 8.784, "b": 8.788, "c": 8.79, "alpha": 109.63, "beta": 109.41, "gamma": 109.35}, "sites": [["Zr", "1a", 0, 0, 0], ["Zr", "1a", 0.0012, 0.4944, 0.5106], ["Zr", "1a", 0.0302, 0.2719, 0.8198], ["Zr", "1a", 0.21, 0.2385, 0.5383], ["Zr", "1a", 0.2387, 0.0142, 0.7858], ["Zr", "1a", 0.2442, 0.5279, 0.2992], ["Zr", "1a", 0.2882, 0.8159, 0.0389], ["Zr", "1a", 0.4627, 0.7696, 0.749], ["Zr", "1a", 0.4892, 0.0564, 0.5672], ["Zr", "1a", 0.5119, 0.5708, 0.0764], ["Zr", "1a", 0.529, 0.2729, 0.3287], ["Zr", "1a", 0.7157, 0.7443, 0.5426], ["Zr", "1a", 0.7391, 0.5291, 0.7797], ["Zr", "1a", 0.7413, 0.0186, 0.2923], ["Zr", "1a", 0.7876, 0.3154, 0.0439], ["Zr", "1a", 0.9616, 0.7697, 0.2564], ["O", "1a", 0.0242, 0.7512, 0.0315], ["O", "1a", 0.2342, 0.5567, 0.0456], ["O", "1a", 0.2908, 0.3005, 0.824], ["O", "1a", 0.4725, 0.4809, 0.2714], ["O", "1a", 0.5227, 0.0641, 0.8366], ["O", "1a", 0.7342, 0.2477, 0.2363], ["O", "1a", 0.7813, 0.2852, 0.7797], ["O", "1a", 0.9894, 0.0372, 0.2551], ["N", "1a", 0.0071, 0.2542, 0.0601], ["N", "1a", 0.0186, 0.5684, 0.2999], ["N", "1a", 0.2052, 0.7559, 0.7557], ["N", "1a", 0.2159, 0.9833, 0.5178], ["N", "1a", 0.2618, 0.49, 0.5256], ["N", "1a", 0.2816, 0.0721, 0.0606], ["N", "1a", 0.4769, 0.3012, 0.5524], ["N", "1a", 0.4851, 0.7976, 0.5154], ["N", "1a", 0.5129, 0.0191, 0.324], ["N", "1a", 0.5205, 0.7866, 0.0185], ["N", "1a", 0.7003, 0.5104, 0.012], ["N", "1a", 0.72, 0.7672, 0.8053], ["N", "1a", 0.7611, 0.7989, 0.3323], ["N", "1a", 0.7878, 0.5335, 0.556], ["N", "1a", 0.974, 0.2637, 0.5613], ["N", "1a", 0.9777, 0.9957, 0.742]], "relaxed_in": "r²SCAN", "starting_structure": "a calculated one from the Materials Project"}, "ground_state": {"method": "r²SCAN", "program": "our DFT code", "energy_above_hull_meV_per_atom": 0, "magnetic_order": "none"}, "notes_on_the_results": {"notes": ["The limits are from vacancies of Zr, O and N; interstitial Zr, O and N; the antisites O on N, O on Zr, N on Zr, Zr on O, Zr on N and N on O. Of the sites of Zr, O and N, only three each were calculated. Net charges are in brackets, with any spin. With its electrons paired, each is taken at its usual charges, or, if it has none, at growing charges of both signs, up to one that is too great for it, and beyond 4 only as far as its ions' full charges lead. Unpaired electrons are tried where one of those states has a level for them. A listed state needn't be the defect's stable one anywhere in the gap, and at a high charge may include carriers that the host traps beside it. The supercell has 80 atoms, and its images lie 10.1 Å apart. There, at one mean-value k-point, away from Γ, VASP relaxed 223 defect structures with PBEsol, and then, with r²SCAN, each defect's best at each charge that it held. A relaxation stops, often at its first step in the second functional, once it is predicted to gain under 4 meV more in the first or 8 meV in the second, and that gain is counted. One that runs out of steps may have up to 50 meV left. The size correction (after Kumagai and Oba) uses a static permittivity of 26 to 30 by axis.", "Aligned by the mean electrostatic potential, HSE06's valence-band top lies 0.48 eV below r²SCAN's, and its conduction-band bottom 0.22 eV above r²SCAN's, whose gap is 1.96 eV with the supercell's settings. HSE06 can make a gap this wide too narrow, and both limits too hopeful. In our tests the limits were up to 0.7 eV too hopeful in main-group oxides and nitrides, and the gaps fell shortest in salts, while those of titanates and a tantalate were about right. The chemical potentials are bounded by the crystal's competing phases, calculated in our DFT code with r²SCAN at 0 K, and by N₂ and O₂ at 1000 K and 1 bar, with free energies from CODATA and the NIST-JANAF tables. Any lower form of its own formula is ignored.", "p-type limit: 2.21 eV, counted from the valence-band top into the gap. With the Fermi level there, O on N (+) costs nothing. This is in the growth that favours p-type doping most, with chemical potentials, counted from the elements at 0 K, of −2.88 eV for Zr, −4.20 eV for O and −1.03 eV for N, in equilibrium with N₂ gas at 1000 K and 1 bar and solid ZrN from our own calculations. The limit depends on how stable solid ZrN really is, for which only a predicted structure was used.", "In that growth, with the Fermi level at the valence-band top, the formation energies, in the order in which the donors would pin it, are −2.21 eV for O on N (+), −3.39 eV for the N vacancy (3+), −1.88 eV for the N vacancy (2+, spin 1/2), −1.25 eV for the O vacancy (2+), −4.03 eV for Zr on N (7+), −3.19 eV for Zr on N (6+, spin 1/2), −3.07 eV for Zr on O (6+), −1.77 eV for Zr on N (5+), −1.59 eV for Zr on O (5+, spin 1/2), −1.02 eV for interstitial Zr (4+), −0.15 eV for Zr on N (4+, spin 1/2), −0.05 eV for Zr on O (4+), 0.15 eV for the N vacancy (+), 0.84 eV for interstitial N (3+), 0.84 eV for interstitial Zr (3+, spin 1/2), 0.29 eV for the O vacancy (+, spin 1/2), 1.64 eV for Zr on O (3+, spin 1/2), 1.36 eV for interstitial N (2+, spin 1/2), 2.76 eV for Zr on N (3+, spin 1), 6.58 eV for O on Zr (5+, spin 1/2), 6.94 eV for O on Zr (4+), 3.84 eV for Zr on N (2+, spin 1/2), 6.13 eV for N on Zr (3+), 2.19 eV for interstitial N (+), 4.37 eV for Zr on O (2+), 7.79 eV for O on Zr (3+, spin 1/2), 5.23 eV for N on Zr (2+, spin 1/2), 8.35 eV for O on Zr (2+), 6.01 eV for N on Zr (+), 6.62 eV for Zr on N (+) and 9.52 eV for O on Zr (+, spin 1/2). Where a defect costs more at a greater charge, by these energies it never takes that charge with the Fermi level in the gap. O on N (+) has 4 Zr at 2.21 to 2.27 Å, where N had 4 Zr at 2.15 to 2.21 Å.", "n-type limit: 0.38 eV, counted from the conduction-band bottom into the gap. With the Fermi level there, N on O (−) costs nothing. This is in the growth that favours n-type doping most, with chemical potentials, counted from the elements at 0 K, of −2.82 eV for Zr, −4.20 eV for O and −1.08 eV for N, in equilibrium with solid ZrN from our own calculations and solid Zr₄O₅N₂ from the Materials Project. The limit depends on how stable solid ZrN really is, for which only a predicted structure was used.", "In that growth, with the Fermi level at the conduction-band bottom, the formation energies, in the order in which the acceptors would pin it, are −0.38 eV for N on O (−), −0.26 eV for interstitial O (2−), 0.26 eV for interstitial N (3−), 1.83 eV for the Zr vacancy (4−), 2.91 eV for O on Zr (6−), 4.35 eV for O on Zr (5−, spin 1/2), 4.90 eV for N on Zr (5−), 3.36 eV for the Zr vacancy (3−, spin 1/2), 4.92 eV for N on Zr (4−, spin 1/2), 5.34 eV for O on Zr (4−), 6.26 eV for N on Zr (3−), 6.79 eV for O on Zr (3−, spin 1/2), 2.44 eV for interstitial N (−), 10.29 eV for Zr on O (4−), 9.86 eV for Zr on O (3−, spin 1/2), 6.70 eV for N on Zr (2−, spin 1/2), 10.25 eV for Zr on N (3−), 8.45 eV for O on Zr (2−, spin 1), 9.38 eV for Zr on O (2−), 7.21 eV for N on Zr (−), 9.09 eV for Zr on O (−, spin 1/2), 9.65 eV for Zr on N (−) and 10.26 eV for O on Zr (−, spin 1/2). Where a defect costs more at a greater charge, by these energies it never takes that charge with the Fermi level in the gap. For a lower form of O on Zr (2−, spin 1) there is only a rough estimate from PBEsol, by which it would pin the Fermi level later. N on O (−) has 4 Zr at 2.13 to 2.19 Å, where O had 4 Zr at 2.18 to 2.29 Å.", "The N vacancy (3−), the N vacancy (−), the N vacancy (2−), N on Zr (7−), N on Zr (6−) and Zr on N (2−) are left out, since each doesn't hold that charge here, and gives electrons to the conduction band or to distant atoms. Whether a defect holds a charge was tested only in PBEsol or r²SCAN, so a state that is left out might be held with the Fermi level between r²SCAN's band edge and HSE06's. A hole or an electron in a wide orbital that is made of a band's own states is taken to move with that band's edge from r²SCAN to HSE06. The formation energies above include that change, which is 0.95 eV for N on Zr (3+), 0.43 eV for Zr on N (+), 0.43 eV for Zr on O (2−), 0.87 eV for Zr on O (4−), 0.22 eV for Zr on O (−, spin 1/2), 0.65 eV for Zr on O (3−, spin 1/2), 0.43 eV for Zr on N (−) and 0.43 eV for Zr on N (3−).", "Another form of this crystal is 2 meV per atom lower, so this one may be unstable to a distortion that this supercell can't hold."]}, "run_times": {"this_property": ["Our DFT code, r²SCAN single point (40 atoms, 3×3×3 k-mesh): 23 s on 16 vCPUs (Intel Xeon).", "Our DFT code, HSE06 single point with band energies (40 atoms, 3×3×3 k-mesh, bands at 2 k-points): 7.7 min on 32 vCPUs (Intel Xeon).", "Our DFT code, r²SCAN single point with band energies (40 atoms, 48 k-points, bands at 4 k-points): 19 s on 16 vCPUs (Intel Xeon).", "Our DFT code, r²SCAN DFPT Γ-point phonons, permittivity and Born charges with their ground state (40 atoms, 3×3×3 k-mesh, further k-points of its own for the field's response): 8.4 min on 16 vCPUs (Intel Xeon).", "pydefect, finite-size charge corrections, 279 runs: 1 to 4 s each on 4 vCPUs, summing to 11 min.", "Its runs, timed or not, include those on the perfect crystal, and any on an element, but not those behind its hull of competing phases."]}}